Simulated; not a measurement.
{"formula": "TlAgMnCl4", "space_group": "P2_1/m", "property": "refractive index and optical absorption", "method": {"name": "r²SCAN+U+rVV10 by independent particles, moved to HSE06's gap, without excitons, local fields, phonons or spin–orbit coupling", "program": "dft", "known_error": "We have no test on magnets, and in our tests on 54 other crystals with direct gaps over 1.2 eV, it missed the refractive index measured below the gap by 3% on average."}, "notes": ["In a magnet one shift for all transitions is crude, and those within an ion's own shell, which colour many such crystals, are missing. If p, d or f levels of Tl form a band edge, spin–orbit coupling mixes them, which can brighten a weak or forbidden transition, though not one that parity forbids, and can shrink the spread between polarisations.", "Spin–orbit coupling, which is left out, narrows the band gap by an estimated 0.12 eV, and may move the onsets by as much.", "The onsets share the error of HSE06's gap. In our tests on 44 magnetic insulators of 3d metals, HSE06 missed the measured gap, mostly an edge of absorption, by 0.7 eV on average, and was usually too wide.", "Coordinates of k are in the reciprocal axes of the conventional cell.", "The remaining notes are on the crystal's structure and ground state.", "In our tests on five chlorides and bromides, the gap in r²SCAN with a U was up to 1.5 eV too narrow.", "With spin–orbit coupling a gap in r²SCAN+U+rVV10 is usually too narrow, so it needn't be nearer the real one than the gap without.", "r²SCAN+U+rVV10 can choose the wrong magnetic order, or give one to a crystal that really has none."], "values": {"refractive_index_at_long_wavelengths": 1.92, "electronic_permittivity": 3.69, "refractive_index_at_589_nm": 1.97, "refractive_index_at_589_nm_by_polarisation": {"along b": 1.93, "nearly perpendicular to the bc plane": 1.95, "at 9° from c": 2.02}, "birefringence_at_long_wavelengths": 0.077, "birefringence_at_589_nm": 0.085, "abbe_number": 28, "onset_of_direct_absorption_at_1_per_μm_eV": 4.69, "onset_above_band_gap_eV": 0.42, "onset_of_direct_absorption_at_10_per_μm_eV": 5.14, "direct_absorption_at_589_nm_per_μm": 0, "efficiency_of_an_ideal_solar_cell_0.5_μm_thick_by_direct_absorption_percent": 0.0}, "structure": {"cell": {"a": 6.274, "b": 6.907, "c": 8.634, "beta": 105.35}, "sites": [["Tl", "2e", 0.2287, 0.25, 0.0488], ["Ag", "2e", 0.1837, 0.25, 0.5316], ["Mn", "2e", 0.7643, 0.25, 0.6717], ["Cl", "2e", 0.5177, 0.25, 0.4149], ["Cl", "2e", 0.6332, 0.25, 0.9017], ["Cl", "4f", 0.0378, -0.0016, 0.7175]], "relaxed_in": "r²SCAN+U+rVV10 (U = 1.7 eV on Mn)", "starting_structure": "a calculated one from the Alexandria database"}, "ground_state": {"method": "r²SCAN+U+rVV10", "program": "dft", "energy_above_hull_meV_per_atom": 79, "magnetic_order": "antiferromagnetic"}, "notes_on_the_results": {"notes": ["Every transition is moved up by 0.90 eV, which makes the least direct gap 4.45 eV, as in HSE06. The band gap in HSE06 is 4.27 eV, and without phonons nothing is absorbed between the two.", "The transition across r²SCAN+U+rVV10's least direct gap, at the zone-boundary point k = (0, 0, 0.5), is weak: its Kane energy 2|p|²/m is 0.07 eV, as a mean over polarisations. The first transition at that point whose mean Kane energy is 1 eV or more lies 0.34 eV higher.", "Some polarisation reaches 1 per μm at 4.61 eV, and at 4.80 eV all of them do, a spread of 0.19 eV. The first polarisation lies at 14° from c and the last along b, 90° apart.", "Up to 11 eV, the mean ε₂, smoothed by 0.1 eV, has peaks of 5.0 at 6.8 eV and 4.2 at 9.1 eV."]}, "run_times": {"this_property": ["HSE06 single point with band energies (14 atoms, 18 k-points, bands at 8 k-points, spin-polarised): 59 s on 16 vCPUs (Intel Xeon).", "r²SCAN+U+rVV10 single point with independent-particle optics (14 atoms, 120 k-points, 60-point k-mesh for the optics, 151 bands, k·p interpolation between the k-points, spin-polarised): 81 s on 16 vCPUs (AMD EPYC).", "r²SCAN+U+rVV10 single point with independent-particle optics (14 atoms, 120 k-points, 1 k-point for the optics, 43 empty bands, spin-polarised): 88 s on 16 vCPUs (Intel Xeon).", "Together these used 61 vCPU-minutes."]}}